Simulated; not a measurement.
{"formula": "YSc2MgC", "space_group": "P4/mmm", "property": "relaxed structure and formation energy", "method": {"name": "r²SCAN", "program": "dft", "known_error": "On alloys and other crystals with few anions or none in our tests, it missed measured formation enthalpies by 0.05 eV per atom and volumes by 1.5% on average. Its competing phases and elements may have used any of our builds. Put on one zero, their energies agreed within 0.13 meV per atom in nine of ten, but about one magnetic run in fifty ended in another state."}, "notes": ["A learned potential took the relaxation's first steps, and DFT finished it. No distortion of lower symmetry was looked for, except any that an order of spins or orbitals brings, so the crystal may be unstable against one.", "The hull is built from a list of measured and predicted phases of these elements, in the same method. Most of those were relaxed by a learned potential and then loosely by DFT, which in a few left the potential's cell as it was.", "In our tests the cohesive energies of 22 transition metals missed by 0.4 eV per atom on average, and a compound carries its elements' errors in proportion.", "The states at the Fermi level are averaged over about 0.1 eV.", "Our list of phases has no other structure of this formula, so none was compared."], "structure": {"cell": {"a": 4.597, "c": 5.037}, "sites": [["Y", "1a", 0, 0, 0], ["Sc", "2e", 0, 0.5, 0.5], ["Mg", "1c", 0.5, 0.5, 0], ["C", "1b", 0, 0, 0.5]], "relaxed_in": "r²SCAN", "before_relaxation": {"source": "a calculated one from the Alexandria database", "space_group": "P4/mmm", "cell": {"a": 4.602, "c": 5.036}, "sites": [["Y", "1a", 0, 0, 0], ["Sc", "2e", 0, 0.5, 0.5], ["Mg", "1c", 0.5, 0.5, 0], ["C", "1b", 0, 0, 0.5]]}}, "values": {"formation_energy_eV_per_atom": -0.357, "energy_above_hull_meV_per_atom": 35, "cohesive_energy_eV_per_atom": 4.66, "band_gap_eV": 0.0, "states_at_fermi_level_per_eV_per_atom": 0.66, "unenhanced_sommerfeld_coefficient_mJ_per_K2_per_mol_of_atoms": 1.55, "density_g_per_cm3": 3.36, "volume_Å3_per_atom": 21.29, "magnetic_order": "none", "dimensions_of_bonding": 3, "is_polar": false, "nearest_neighbours_Å": {"Sc–C": 2.3, "Y–C": 2.52, "Y–Mg": 3.25}, "neighbours": {"Y": "2 C at 2.52 Å (180° apart), 4 Mg at 3.25 Å and 8 Sc at 3.41 Å", "Sc": "2 C at 2.30 Å (180° apart), 4 Sc at 3.25 Å, 4 Y at 3.41 Å and 4 Mg at 3.41 Å", "Mg": "4 Y at 3.25 Å and 8 Sc at 3.41 Å [cuboctahedron]", "C": "4 Sc at 2.30 Å and 2 Y at 2.52 Å [CSc₄Y₂ octahedron]"}, "lowest_mixture_of_other_formulas": [{"formula": "Sc2C", "space_group": "R-3m", "share_of_atoms": 0.6, "formation_energy_eV_per_atom": -0.579, "structure_is_by_analogy": true}, {"formula": "YMg", "space_group": "Pm-3m", "share_of_atoms": 0.4, "formation_energy_eV_per_atom": -0.112, "structure_is_from": "the Materials Project"}], "energy_above_that_mixture_meV_per_atom": 35}, "notes_on_the_results": {"notes": ["The formation energy is relative to hcp Y (ferromagnetic in r²SCAN, unlike the real metal; the moments lower that metal by about 40 meV per Y atom), hcp Sc (ferromagnetic in r²SCAN, unlike the real metal; the moments lower that metal by about 40 meV per Sc atom), hcp Mg and graphite.", "No lower state came from starting with parallel spins."]}, "run_times": {"relaxation_and_ground_state": ["The learned potential PET-MAD, first guess at the structure, which DFT may not use (5 atoms): 10 s on 4 vCPUs (AMD EPYC).", "r²SCAN single point, 5 runs (5 atoms): from 6 s (288 k-points, light settings) to 11 s (288 k-points, spin-polarised, light settings) on 4 vCPUs (AMD EPYC), summing to 43 s.", "r²SCAN relaxation (5 atoms, 320 k-points, 4 steps): 13 s on 4 vCPUs (AMD EPYC).", "r²SCAN single point with band energies (5 atoms, 400 k-points, bands at 193 k-points): 8 s on 4 vCPUs (AMD EPYC).", "Together these used 4.9 vCPU-minutes."]}}